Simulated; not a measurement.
{"formula": "In2SnSe4", "space_group": "P-42m", "property": "orbital make-up of the electronic states", "method": {"name": "r²SCAN+rVV10, with Löwdin's projections of the states", "program": "our DFT code", "known_error": "In our tests on 61 crystals, our DFT code and VASP agreed within 0.05 eV on a centre and 1 point on a share nine times in ten, but another choice of orbitals often changes a share by 10 to 60% of itself, and typically moves a centre by 0.1 eV, or by 0.3 for an early metal's d and 0.7 for a metal's p."}, "notes": ["Our DFT code projects the states on free atoms' orbitals, made orthogonal by Löwdin's method, and our own script averages over energy, so counts and shares are approximate.", "A shell's centre is the mean energy of the middle 80% of its filled states, over all its element's atoms, and its marks are the means around their 10% and 90% points. Its count includes its share of the bonds, so a formally empty shell has one too.", "Energies are from the valence-band top, and states are counted down to −17 eV. A shell may have gaps between its marks, so its centre is a mean and needn't be a level. Weight in a distant band can pull a mark far out, and the centre too.", "The shares of the highest filled and the lowest empty state are means over any states that are degenerate with them. Those within 0.3 eV can differ, since a flatter band nearby can outweigh that state.", "The rest of the states lies in shells that aren't named, such as most elements' outer s, or in no orbital, as between the atoms.", "These states are calculated without spin–orbit coupling, which would split In 5p, Se 4p and Sn 5p.", "The remaining notes are on the crystal's structure and ground state.", "With spin–orbit coupling a gap in r²SCAN+rVV10 is usually too narrow, so it needn't be nearer the real one than the gap without."], "caution": "The crystal's structure or ground state is in some doubt; see the notes after the results.", "structure": {"cell": {"a": 5.786, "c": 6.776}, "sites": [["In", "2e", 0.5, 0, 0], ["Sn", "1b", 0.5, 0.5, 0.5], ["Se", "4n", 0.2235, 0.2235, 0.2366]], "relaxed_in": "r²SCAN+rVV10", "starting_structure": "a calculated one from the Alexandria database"}, "values": {"filled_shells": {"In 5s": {"electrons_per_atom": 1.0, "centre_eV": -6.86, "lower_mark_eV": -13.4, "upper_mark_eV": -4.9}, "In 5p": {"electrons_per_atom": 1.6, "centre_eV": null, "lower_mark_eV": null, "upper_mark_eV": -2.4}, "Sn 5s": {"electrons_per_atom": 1.9, "centre_eV": -6.08, "lower_mark_eV": -8.4, "upper_mark_eV": -0.4}, "Sn 5p": {"electrons_per_atom": 1.6, "centre_eV": null, "lower_mark_eV": null, "upper_mark_eV": -1.9}, "Se 4p": {"electrons_per_atom": 4.5, "centre_eV": -3.16, "lower_mark_eV": -5.9, "upper_mark_eV": -1.4}}, "shares_within_0.3_eV_of_the_valence_band_top_percent": {"Se 4p": 69, "Sn 5s": 21, "In 5p": 3, "Sn 5p": 2, "In 5s": 1, "the rest": 4}, "shares_within_0.3_eV_of_the_conduction_band_bottom_percent": {"In 5s": 30, "Se 4p": 29, "Sn 5p": 25, "In 5p": 5, "the rest": 12}, "shares_of_the_highest_filled_state_percent": {"Se 4p": 73, "Sn 5s": 23, "In 5s": 1, "the rest": 2}, "shares_of_the_lowest_empty_state_percent": {"In 5s": 30, "Se 4p": 30, "Sn 5p": 24, "In 5p": 5, "the rest": 12}}, "ground_state": {"method": "r²SCAN+rVV10", "program": "our DFT code", "energy_above_hull_meV_per_atom": 133, "magnetic_order": "none"}, "notes_on_the_results": {"notes": ["Part of In 5p lies far down, among the s bands, which pull its lower mark down to −13.4 eV, and can pull its centre too, which comes out at −5.95 eV, so neither is given as a value.", "Part of Sn 5p lies far down, among the s bands, which pull its lower mark down to −10.9 eV, and can pull its centre too, which comes out at −3.91 eV, so neither is given as a value.", "The remaining notes are on the crystal's structure and ground state.", "Another structure of this formula, one from Alexandria in space group C2/m, lies 95 meV per atom below the crystal.", "In r²SCAN+rVV10, a gap as narrow as this crystal's is often half the real one, or less."]}, "run_times": {"this_property": ["Our DFT code, r²SCAN+rVV10 single point with density of states (7 atoms, 5×5×5 k-mesh, 800-point k-mesh for the density of states): 24 s on 16 vCPUs (Intel Xeon)."]}}